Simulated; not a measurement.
{"formula": "NiAu4Zn5", "space_group": "P4/mmm", "property": "plasma frequency and Fermi velocity", "method": {"name": "r²SCAN", "program": "The DFT code and BoltzTraP2 26.3.1", "known_error": "In our tests on 28 metals, its plasma frequencies missed the measured ones by 13% in the median and were mostly too high, most of all in the magnets Fe and FeSn, at 1.7 and 2.6 times the measured."}, "notes": ["BoltzTraP2 interpolated the bands from 2189 irreducible k-points. The sums over the Fermi surface are at 300 K, without spin–orbit coupling. The plasma frequency is Drude's, unscreened. All electrons are taken to have one mean free path λ, which isn't calculated. Correlations that make electrons heavier are left out."], "structure": {"cell": {"a": 3.06, "c": 15.815}, "sites": [["Ni", "1a", 0, 0, 0], ["Au", "2g", 0, 0, 0.1844], ["Au", "2g", 0, 0, 0.3957], ["Zn", "1d", 0.5, 0.5, 0.5], ["Zn", "2h", 0.5, 0.5, 0.0811], ["Zn", "2h", 0.5, 0.5, 0.2901]], "relaxed_in": "r²SCAN", "starting_structure": "a calculated one from the Alexandria database"}, "values": {"plasma_frequency_eV": 7.92, "rms_fermi_velocity_1e5_m_per_s": 11.2, "resistivity_times_mean_free_path_1e-16_ohm_m2": 8.98, "lowest_plasma_frequency_eV": 7.16, "highest_plasma_frequency_eV": 8.27, "resistivity_times_mean_free_path_along_best_axis_1e-16_ohm_m2": 8.24, "resistivity_times_mean_free_path_along_worst_axis_1e-16_ohm_m2": 11.0}, "ground_state": {"method": "r²SCAN", "program": "dft", "energy_above_hull_meV_per_atom": 21, "magnetic_order": "none"}, "notes_on_the_results": {"notes": ["The plasma frequency is 8.27 eV in the ab plane and 7.16 along c, with a root mean square of 7.92. On their own k-mesh, these sums have 0.28 states per eV and atom at the Fermi level.", "The resistivity times λ is 8.24 × 10⁻¹⁶ Ω m² in the ab plane and 11.0 along c, with a harmonic mean of 8.98."]}, "run_times": {"this_property": ["r²SCAN single point with band energies (10 atoms, 324 k-points, bands at 63 k-points): 29 s on 4 vCPUs (Intel Xeon).", "r²SCAN single point with band energies, 9 runs (10 atoms, 324 k-points): from 9 s (bands at 320 k-points) to 34 s (bands at 891 k-points) on 16 vCPUs, summing to 2.8 min.", "BoltzTraP2, band interpolation and Boltzmann transport, 5 runs (10 atoms): from 15 s (7 bands, 63 irreducible k-points) to 52 s (8 bands, 2,189 irreducible k-points) on 4 vCPUs (AMD EPYC), summing to 2.3 min.", "Together these used 56 vCPU-minutes."]}}